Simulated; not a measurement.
{"formula": "La3AgAu2", "space_group": "P4/mmm", "property": "Mössbauer parameters", "of": {"nucleus": "197Au"}, "method": {"name": "r²SCAN", "program": "dft", "known_error": "Those of linear gold(I) were 11 to 38% too small, and those of square-planar gold(III) up to 1.9 mm/s off, most of all where the measured one is near zero."}, "notes": ["Spin–orbit coupling is left out, which can move the gradients at and beside Au. In our tests it moved some heavy elements' by next to nothing, and Bi's in Bi₂Se₃ by over half.", "The line was fitted to shifts from −1.47 to +2.45 mm/s, so one outside that range may be further off."], "structure": {"cell": {"a": 3.796, "c": 11.307}, "sites": [["La", "1a", 0, 0, 0], ["La", "2g", 0, 0, 0.327], ["Ag", "1d", 0.5, 0.5, 0.5], ["Au", "2h", 0.5, 0.5, 0.1684]], "relaxed_in": "r²SCAN", "starting_structure": "a calculated one from the Alexandria database"}, "values": {"sites": {"Au": {"isomer_shift_mm_per_s": null, "quadrupole_splitting_mm_per_s": -0.15, "Vzz_1e21_V_per_m2": -1.4, "asymmetry": 0, "Vzz_axis": "along c"}}}, "ground_state": {"method": "r²SCAN", "program": "dft", "energy_above_hull_meV_per_atom": 44, "magnetic_order": "none"}, "notes_on_the_results": {"notes": ["The parameters are for atoms at rest. Velocities are for the γ ray of 77.3 keV. The splitting has the sign of eQVzz, for the ground level's tabulated quadrupole moment Q of +547 mb (Stone, IAEA, INDC(NDS)-0833, 2021).", "At Au the isomer shift comes out as +6.64 mm/s.", "At Au, a coarser mesh of k-points changes the quadrupole splitting by 0.01 mm/s.", "By Löwdin's projections in the DFT code, Au's d orbitals hold 9.59 electrons, and dxy + dx²−y² − (dxz + dyz)/2 − dz² is 0.00, with z along the axis of Vzz. These counts move charge from anions to cations, so they compare only between sites with like neighbours, and to about 0.03 electron. A positive imbalance makes Vzz more positive, but uneven p orbitals, which aren't counted, often outweigh it.", "The isomer shift is against a source in Pt, from the density at the nucleus by a straight line that is fitted to the measured shifts of 12 sites. It misses those by nearly a fifth of their range, so the shift isn't given as a value."]}, "run_times": {"this_property": ["r²SCAN single point with electric field gradients (6 atoms, 2,250 k-points): 2.0 min on 4 vCPUs (Intel Xeon).", "r²SCAN single point with electric field gradients on a coarser k-mesh as a check (6 atoms, 1,152 k-points): 20 s on 4 vCPUs (Intel Xeon).", "r²SCAN single point (6 atoms, 486 k-points): 21 s on 4 vCPUs (AMD EPYC).", "Together these used 11 vCPU-minutes."]}}